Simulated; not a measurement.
{"formula": "LaAg4Al", "space_group": "F-43m", "property": "orbital make-up of the electronic states", "method": {"name": "r²SCAN, with Löwdin's projections of the states", "program": "our DFT code", "known_error": "In our tests on 61 crystals, our DFT code and VASP agreed within 0.05 eV on a centre and 1 point on a share nine times in ten, but another choice of orbitals often changes a share by 10 to 60% of itself, and typically moves a centre by 0.1 eV, or by 0.3 for an early metal's d and 0.7 for a metal's p."}, "notes": ["Our DFT code projects the states on free atoms' orbitals, made orthogonal by Löwdin's method, and our own script averages over energy, so counts and shares are approximate.", "A shell's centre is the mean energy of the middle 80% of its filled states, over all its element's atoms, and its marks are the means around their 10% and 90% points. Its count includes its share of the bonds, so a formally empty shell has one too.", "Energies are from the valence-band top, and states are counted down to −12 eV, or −17 for La 5d and Al 3p. A shell may have gaps between its marks, so its centre is a mean and needn't be a level. Weight in a distant band can pull a mark far out, and the centre too.", "The shares of the highest filled and the lowest empty state are means over any states that are degenerate with them. Those within 0.3 eV can differ, since a flatter band nearby can outweigh that state.", "The rest of the states lies in shells that aren't named, such as most elements' outer s, or in no orbital, as between the atoms. Most metals' empty p shells aren't projected on, so their neighbours' counts and shares take in part of that weight.", "The d shell of La is wide enough to take in part of the neighbours' states, so its weight in the filled states can be too high.", "The f shell of La is empty in the free atom, so its count is mixed in from other states, and its weight in the filled states depends much on the projection.", "The remaining notes are on the crystal's structure and ground state.", "In an intermetallic compound, boride, carbide or silicide of a transition metal, the gap in r²SCAN can be too wide as well as too narrow."], "caution": "The crystal's structure or ground state is in some doubt; see the notes after the results.", "values": {"filled_shells": {"La 5d": {"electrons_per_atom": 2.3, "centre_eV": -2.69, "lower_mark_eV": -6.0, "upper_mark_eV": -0.4}, "La 4f": {"electrons_per_atom": 0.2, "centre_eV": -1.77, "lower_mark_eV": -5.4, "upper_mark_eV": -0.2}, "Ag 4d": {"electrons_per_atom": 9.8, "centre_eV": -5.0, "lower_mark_eV": -6.2, "upper_mark_eV": -3.8}, "Al 3p": {"electrons_per_atom": 2.6, "centre_eV": -1.87, "lower_mark_eV": -5.3, "upper_mark_eV": -0.3}}, "shares_within_0.3_eV_of_the_valence_band_top_percent": {"Al 3p": 40, "La 5d": 24, "Ag 4d": 7, "La 4f": 5, "the rest": 23}, "shares_within_0.3_eV_of_the_conduction_band_bottom_percent": {"La 5d": 72, "Ag 4d": 6, "La 4f": 2, "Al 3p": 2, "the rest": 20}, "shares_of_the_highest_filled_state_percent": {"Al 3p": 39, "La 5d": 16, "La 4f": 9, "Ag 4d": 3, "the rest": 33}, "shares_of_the_lowest_empty_state_percent": {"La 5d": 85, "Ag 4d": 1, "the rest": 13}}, "structure": {"cell": {"a": 7.898}, "sites": [["La", "4a", 0, 0, 0], ["Ag", "16e", 0.6243, 0.6243, 0.6243], ["Al", "4c", 0.25, 0.25, 0.25]], "relaxed_in": "r²SCAN", "starting_structure": "a calculated one from the Alexandria database"}, "ground_state": {"method": "r²SCAN", "program": "our DFT code", "energy_above_hull_meV_per_atom": 100, "magnetic_order": "none"}, "notes_on_the_results": {"notes": ["The remaining notes are on the crystal's structure and ground state.", "Another structure of this formula, one built by analogy with a form of LaCu₄Al, in space group Cmmm, lies 92 meV per atom below the crystal."]}, "run_times": {"this_property": ["Our DFT code, r²SCAN single point with density of states (6 atoms, 7×7×7 k-mesh, 12×12×12 k-mesh for the density of states): 39 s on 4 vCPUs (Intel Xeon)."]}}